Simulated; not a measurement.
{"formula": "Sc3In2Se6", "space_group": "C2/m", "property": "relaxed structure and formation energy", "method": {"name": "r²SCAN+rVV10", "program": "dft", "known_error": "On compounds with a large volume per atom in our tests, it missed measured formation enthalpies by 0.06 eV per atom and volumes by 1.7% on average. Its competing phases and elements may have used any of our builds. Put on one zero, their energies agreed within 0.13 meV per atom in nine of ten, but about one magnetic run in fifty ended in another state."}, "notes": ["A learned potential took the relaxation's first steps, and DFT finished it. No distortion of lower symmetry was looked for, except any that an order of spins or orbitals brings, so the crystal may be unstable against one.", "The hull is built from a list of measured and predicted phases of these elements, in the same method. Most of those were relaxed by a learned potential and then loosely by DFT, which in a few left the potential's cell as it was.", "In our tests the cohesive energies of 22 transition metals missed by 0.4 eV per atom on average, and a compound carries its elements' errors in proportion.", "The states at the Fermi level are averaged over about 0.1 eV.", "A label such as Sc1 counts that element's sites, in the structure's order.", "The formation energy is relative to hcp Sc (ferromagnetic in r²SCAN+rVV10, unlike the real metal; the moments lower that metal by about 40 meV per Sc atom), fcc In and trigonal Se.", "Our list of phases has no other structure of this formula, so none was compared."], "values": {"formation_energy_eV_per_atom": -1.455, "energy_above_hull_meV_per_atom": 70, "cohesive_energy_eV_per_atom": 4.56, "band_gap_eV": 0.0, "states_at_fermi_level_per_eV_per_atom": 0.3, "unenhanced_sommerfeld_coefficient_mJ_per_K2_per_mol_of_atoms": 0.71, "density_g_per_cm3": 5.02, "volume_Å3_per_atom": 25.19, "magnetic_order": "none", "dimensions_of_bonding": 3, "is_polar": false, "nearest_neighbours_Å": {"Sc–Se": 2.68, "In–Se": 3.0}, "neighbours": {"Sc1": "6 Se (2 at 2.68 and 4 at 2.72 Å) [ScSe₆ octahedron]", "Sc2": "6 Se (2 at 2.69, 2 at 2.72 and 2 at 2.73 Å) [ScSe₆ octahedron]", "In": "6 Se (4 at 3.00 and 2 at 3.01 Å) [InSe₆ octahedron, angles 80 to 101°]", "Se1": "3 Sc (1 at 2.68 and 2 at 2.72 Å) and 2 In at 3.01 Å", "Se2": "3 Sc (1 at 2.69, 1 at 2.72 and 1 at 2.73 Å) and 2 In at 3.00 Å"}, "shortest_distances_of_other_pairs_Å": {"Sc–Sc": 3.86, "In–In": 3.87}, "lowest_mixture_of_other_formulas": [{"formula": "Sc2Se3", "space_group": "Fddd", "share_of_atoms": 0.682, "formation_energy_eV_per_atom": -1.976, "structure_is_from": "the Materials Project"}, {"formula": "InSe", "space_group": "R3m", "share_of_atoms": 0.273, "formation_energy_eV_per_atom": -0.654, "structure_is_from": "the Materials Project"}, {"formula": "In", "share_of_atoms": 0.045}], "energy_above_that_mixture_meV_per_atom": 70}, "structure": {"cell": {"a": 6.722, "b": 11.636, "c": 7.433, "beta": 107.62}, "sites": [["Sc", "2a", 0, 0, 0], ["Sc", "4g", 0, 0.3322, 0], ["In", "4h", 0, 0.1661, 0.5], ["Se", "4i", 0.2588, 0, 0.7869], ["Se", "8j", 0.2378, 0.168, 0.217]], "relaxed_in": "r²SCAN+rVV10", "before_relaxation": {"source": "a calculated one from the Alexandria database", "space_group": "C2/m", "cell": {"a": 6.788, "b": 11.744, "c": 7.571, "beta": 107.38}, "sites": [["Sc", "2a", 0, 0, 0], ["Sc", "4g", 0, 0.3321, 0], ["In", "4h", 0, 0.1665, 0.5], ["Se", "4i", 0.2602, 0, 0.791], ["Se", "8j", 0.2358, 0.1684, 0.2127]]}}, "notes_on_the_results": {"notes": ["Through its 6 Se, each Sc shares edges with 6 Sc and 4 In, and corners with 4 In. Through its 6 Se, In shares edges with 6 Sc and 3 In, and corners with 6 Sc.", "No lower state came from starting with parallel or opposed spins."]}, "run_times": {"relaxation_and_ground_state": ["The learned potential PET-MAD, first guess at the structure, which DFT may not use (11 atoms): 12 s on 4 vCPUs (AMD EPYC).", "r²SCAN+rVV10 single point (11 atoms, 32 k-points, spin-polarised): 18 s on 4 vCPUs (AMD EPYC).", "r²SCAN+rVV10 single point, 13 runs: from 6 s (11 atoms, 135 k-points, light settings) to 22 s (22 atoms, 72 k-points, spin-polarised, light settings) on 16 vCPUs (AMD EPYC), summing to 3.0 min.", "r²SCAN+rVV10 relaxation (11 atoms, 180 k-points, 5 steps): 19 s on 16 vCPUs (AMD EPYC).", "r²SCAN+rVV10 single point with band energies (11 atoms, 180 k-points, bands at 227 k-points): 22 s on 16 vCPUs (AMD EPYC).", "Together these used 60 vCPU-minutes."]}}